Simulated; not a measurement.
{"defect": "a dangling bond on Si, backed by three O", "passivant": "H", "place": "2.6 Å into the amorphous SiO₂ from interface 1, Si(001) under SiO₂", "stack": "SiO₂ on Si(001) (model 2)", "series": ["one dangling bond's passivants (at H141, a dangling bond on Si, backed by three O) in a stack of SiO₂ on Si(001) (model 2), by the passivant", "H on the dangling bonds in a stack of SiO₂ on Si(001) (model 2)"], "model": "The clean cell has 257 atoms and is 12.2 × 12.2 Å in the plane. It repeats 18 Å of Si and 12 Å of amorphous SiO₂, with no vacuum. In the plane the Si has r²SCAN's lattice constant (a = 5.444 Å). The film is one small, fully bonded network of about 2.2 g/cm³, which stands in for the glass. The channel's atoms with one, two and three bonds to O number 5, 4 and 3 at interface 1, and 3, 4 and 5 at interface 2. The cell is one of 48 networks that were annealed by switching bonds under a model of springs, with six H atoms on chosen sorts of site. The learned potential PET-MAD relaxed the lowest, and r²SCAN chose among eight for a low energy, a clean gap, a small field in the channel and a usual density. The cell was aged until 47 anneals and pushes with PET-MAD proposed nothing that r²SCAN put 0.01 eV lower. r²SCAN then relaxed its atoms and its period. A real interface has many local structures, and this is only one.", "method": "Plane-wave PAW DFT in our DFT code, with waves that fade out about a cutoff of 510 eV and end at 561, the one k-point (¼, ¼, ¼) and 0.01 eV of Gaussian smearing. The meta-GGA r²SCAN and the screened hybrid HSE06 each relaxed all the atoms, at a fixed lattice. The learned potential PET-MAD, which knows no charge, relaxed 12 starts of the bare defect and 13 with the passivant, and proposed their forms. Rough neutral single points, and then the relaxed states' orbitals, suggested which charges could be stable with the Fermi level between about -1.6 and 2.7 eV on HSE06's scale below. No charge past ±4 was tried, nor past ±2 in a cell that differs from the clean one only by an O atom or an added H. r²SCAN relaxed the likeliest forms, and any that were built by rule, with the charge +1, 0 or −1 when bare and 0 with the passivant. In each charge that the passivated one held, it also relaxed any new form among the lowest two that another learned potential found from those forms and 32 or more distortions. HSE06 relaxed the lowest of them, and further starts. Each charge's lowest state was then solved again with a free spin and a search for lower electronic states. A charge counts only if it stays at the defect, and its periodic images are removed by this study's own solution of Komsa and Pasquarello's model for layered dielectrics. The single points are only of the charges that HSE06 holds. So small a cell can't show a shallow level. A layer's band edges are calculated apart, in the same functional on a k-mesh, and lined up by the potential at its inner atoms. They are the bulk material's, and lack a thin layer's confinement, though a monolayer's are those of the lone sheet. A crystal's have r²SCAN's shift from spin–orbit coupling, which nothing else has, and a glass's lie in the tails of its bands. No energy has vibrations or temperature.", "known_errors": "Against 10 measured activation energies of H₂'s reaction with dangling bonds and of the H's loss, with zero-point terms, HSE06 was 0.35 eV off on average (16% of their size). That missed our marks, but beat predicting no change between like cases. The others' mean misses were: HISS 0.36 eV (17%), r²SCAN 0.39 eV (18%). At the Si and Ge of a channel, its barriers counted from H₂ in the gas were on average 0.33 eV too low (21%), and its energies to free an H atom 0.48 eV too high (18%). Some of the measured barriers count from H₂ dissolved in the oxide, which could move that first error by 0.1 eV (6%) either way. Those are all in Si, SiGe, SiC or SiO₂, and no other material's, passivant's or step's energy was checked. r²SCAN's anharmonic X–H stretches were on average 2.6% from 12 measured ones, some of them on free surfaces. That failed our check, as it did no better between like cases than predicting no change. Against 10 measured levels of dangling bonds at Si and SiC under SiO₂, HSE06 was 0.58 eV off on average (28% of the gap). That failed our check, as it did no better between like cases than predicting no change. On Si its +1/0 levels were on average 0.31 eV too low (28%), and its 0/−1 levels 0.13 eV too high (12%). On SiC those of a C adatom over a second-layer C, which may not be the measured centre, were 2.01 eV too high (62%). Against 46 measured levels of main-group defects in bulk crystals, placed in the middle of such stacks' channels, HSE06 gave a value for 43, and was 0.13 eV off on average (7% of the gap). That missed our marks, but beat predicting no change between like cases. Against 24 measured levels of transition metals placed likewise, HSE06 was 0.18 eV off on average (13% of the gap). That passed our check. Against 9 measured levels in insulators, which are less surely assigned, HSE06 gave a value for 7, and was 0.54 eV off on average (8% of the insulator's calculated gap), mostly too low. That missed our marks, but beat predicting no change between like cases. Against 36 measured valence offsets at insulators, HSE06 was 0.73 eV off on average (36% of their size), mostly too low. That missed our marks, but beat predicting no change between like cases. HSE06's isotropic hyperfine couplings were a median of 22% from 9 measured ones. That missed our marks, but beat predicting no change between like cases. This stack's HSE06 barrier for holes from Si into amorphous SiO₂, as a mean over its interfaces, is 0.73 eV (16%) under the median of 4 laboratories' measurements. This stack's HSE06 barrier for electrons from the valence edge of Si into amorphous SiO₂, as a mean over its interfaces, is 0.51 eV (12%) under the median of 2 laboratories' measurements. A 4×4 k-mesh moved r²SCAN's formation energies of seven defects by up to 0.03 eV (about 1%) in a stack on Si that is 12 Å wide, and a Si vacancy's by 0.18 eV (about 5%) in one of 11 Å. The search for forms had one round unless the method says two, and it can miss a lower one, above all in a glass. After one round, a harder search put some charge over 0.1 eV lower in r²SCAN in 18 of 70 random defects, by 0.55 eV on average (19% of those formation energies) and up to 1.3. After two, a third round did so in 8 of 50 others, by 0.47 eV on average (23% of those formation energies) and up to 1.0. A state with fewer than two unpaired electrons had our DFT code's light search for lower electronic states, and its standard one lowered none of 180 such states. In 139 defects, VASP's r²SCAN levels on the same structures differed by 0.02 eV on average (0.8% of the first layer's HSE06 gap). In 73 cases drawn at random, a wider search from another seed found a passivated form over 0.1 eV lower in r²SCAN for 21, by up to 3.44 eV (74% of its binding energy). In 69 cases, VASP's r²SCAN binding energy on the same structures differed by 0.03 eV on average (0.5%).", "notes": ["The passivated site is the clean stack's own, which was built round this H.", "In each charge the search preferred forms in which the passivant stays as a cap on that atom. One with other bonds can be lower.", "The lone interstitial: In HSE06's charge +1 it brings the new bond O222–H258. In HSE06's charge −1 it brings the new bond Si174–H258.", "Bare: The defect may have further levels in its own layer's wider gap, since a charge whose orbital lies in the bands of Si can't be kept on it here.", "Bare: In charge +1 it lies 1.5 Å into the amorphous SiO₂ from interface 1, Si(001) under SiO₂.", "Bare: At a level outside the gap of Si, one of the two charges would in time give its carrier to those bands. It stays at the defect here, since this thin cell's gap is wider or its own atoms hold it.", "With the passivant: No other charge was run, as no form had an orbital at the defect that could take one in that range. This cell can't show a shallow level.", "With the passivant: The defect may have further levels in its own layer's wider gap, since a charge whose orbital lies in the bands of Si can't be kept on it here."], "conventions": "Edges, levels and orbitals count from each functional's own valence edge of Si, where that layer comes nearest to the bare defect, though a lone interstitial inside that layer counts from the edge at its own place. A built-in field makes that edge vary with depth, which moves any energy that changes the charge. A binding energy is what it takes to remove the passivant, and a reaction energy is negative where passivation gives energy off. An energy at an edge or at mid-gap has the Fermi level there in Si, and each defect in its lowest held charge. Atoms keep their numbers in the clean stack, added ones follow those, and z runs across the layers. Each near atom is at its periodic image nearest the defect, so a bond may cross the cell's edge. An IAO charge is an atom's charge in our DFT code's intrinsic atomic orbitals.", "band_edges_eV": {"HSE06": {"Si": {"valence": 0.0, "conduction": 1.13}, "amorphous SiO₂": {"valence": -3.77, "conduction": 3.71}}, "HISS": {"Si": {"valence": 0.0, "conduction": 1.41}, "amorphous SiO₂": {"valence": -4.26, "conduction": 4.29}}, "TASK": {"Si": {"valence": 0.0, "conduction": 1.0}, "amorphous SiO₂": {"valence": -3.51, "conduction": 4.99}}, "r²SCAN": {"Si": {"valence": 0.0, "conduction": 0.76}, "amorphous SiO₂": {"valence": -3.17, "conduction": 3.2}}, "G₀W₀ from HSE06, in the bulk crystal, on HSE06's scale, with no like correction to the defect's levels": {"known_error": "G₀W₀'s edges aren't shown to be better than the hybrids'. It has no vertex terms or vibrations, its gap of Si is 1.41 eV, or 26% over the 1.12 measured at room temperature, and a start from r²SCAN made seven crystals' gaps 6 to 15% narrower.", "Si": {"valence": -0.55, "conduction": 0.86}}}, "binding_energy_eV": {"against a free H atom": {"with both in charge 0": {"HSE06": 4.25, "HISS": 4.32, "r²SCAN": 4.26}, "at the valence edge": {"HSE06": 4.24, "HISS": 4.26, "r²SCAN": 4.26}, "at mid-gap": {"HSE06": 4.25, "HISS": 4.32, "r²SCAN": 4.26}, "at the conduction edge": {"HSE06": 4.25, "HISS": 4.32, "r²SCAN": 4.26}}, "against interstitial H, as found at one place 5.3 Å into the amorphous SiO₂": {"at the valence edge, where HSE06 gives that the charge +1": {"HSE06": 2.86, "r²SCAN": 3.13}, "at mid-gap, where HSE06 gives that the charge +1": {"HSE06": 3.43, "r²SCAN": 3.51}, "at the conduction edge, where HSE06 gives that the charge −1": {"HSE06": 3.56, "r²SCAN": 3.5}}}, "reaction_energy_at_mid-gap_eV": {"exchanging atoms with H₂ molecules": {"HSE06": -1.98, "HISS": -2.06, "r²SCAN": -1.92}}, "effect on the gap of Si": {"bare, it has a deep level in the gap; with the passivant, it is neutral across the gap": ["HSE06", "HISS"], "bare, it is neutral across the gap; with the passivant, it is neutral across the gap": ["r²SCAN"]}, "lowest_held_charges_as_the_Fermi_level_rises_through_that_gap": {"bare": {"HSE06": ["+1", "0"], "HISS": ["+1", "0"], "TASK": ["0"], "r²SCAN": ["0"]}, "passivated": {"HSE06": ["0"], "HISS": ["0"], "r²SCAN": ["0"]}}, "charge_transition_levels_eV": {"bare": {"+1/0": {"HSE06": 0.01, "HISS": 0.06, "TASK": -0.53, "r²SCAN": -0.35}, "0/−1": {"HSE06": 1.5, "HISS": 1.85, "TASK": 1.54, "r²SCAN": 1.25}}, "passivated": "No deep level was found."}, "agreement_of_the_functionals": {"spread_of_the_binding_energy_at_mid-gap": "0.07 eV, or 2% of HSE06's binding energy", "all_give_the_reaction_with_the_elements_one_sign": true, "all_give_one_effect_on_the_gap": false}, "bare_at_mid-gap_in_HSE06": [{"charge": "0", "net_spin_moment_mu_B": 1, "atoms": [{"atom": "Si140", "bonds_angstrom": {"O244": 1.615, "O224": 1.62, "O200": 1.626}, "bond_angles_degrees": [106.1, 107.3, 110.7], "iao_charge": 1.39, "iao_charge_in_the_clean_stack": 1.57}], "largest_move_of_a_host_atom_angstrom": {"within 5 Å": 0.02, "beyond": 0.02}, "hirshfeld_spins": {"Si140": 0.69}, "hyperfine_couplings_MHz": [{"atom": "Si140", "isotope": "Si-29", "isotropic": -1140.9, "principal_values": [-1258.2, -1082.3, -1082.2]}, {"atom": "O200", "isotope": "O-17", "isotropic": -93.4, "principal_values": [-108.2, -86.6, -85.5]}, {"atom": "O244", "isotope": "O-17", "isotropic": -86.1, "principal_values": [-103.2, -78.1, -77.0]}, {"atom": "O224", "isotope": "O-17", "isotropic": -60.5, "principal_values": [-82.4, -50.0, -49.2]}], "localised_orbitals": [{"eV": -0.99, "spin": "up", "filling": 1.0, "share_on_the_near_atoms": 0.47, "largest_shares": {"Si140": 0.29, "O224": 0.04, "O244": 0.04}}], "included_correction_for_periodic_images_eV": 0.0}], "passivated_in_HSE06": [{"charge": "0", "net_spin_moment_mu_B": 0, "atoms": [{"atom": "Si140", "bonds_angstrom": {"H141": 1.464, "O244": 1.609, "O224": 1.613, "O200": 1.62}, "bond_angles_degrees": [106.7, 107.7, 108.9, 109.9, 111.3, 112.4], "iao_charge": 1.57, "iao_charge_in_the_clean_stack": 1.57}, {"atom": "H141", "bonds_angstrom": {"Si140": 1.464}, "iao_charge": -0.18, "iao_charge_in_the_clean_stack": -0.18}], "distances_across_the_defect_angstrom": {"Si140–H141": 1.46}, "largest_move_of_a_host_atom_angstrom": {"within 5 Å": 0.0, "beyond": 0.01}, "included_correction_for_periodic_images_eV": 0.0, "near_atoms_angstrom": {"H141": [-0.09, -0.07, 0.72], "Si140": [0.09, 0.07, -0.72], "O244": [-0.97, -0.86, -1.5], "O200": [1.61, -0.33, -1.1], "O224": [-0.13, 1.59, -1.23], "Si161": [0.87, 2.81, -1.51], "O189": [2.29, 2.49, -0.81], "O210": [-1.44, 3.02, 1.0], "O204": [-0.71, 1.48, 3.1], "Si146": [-2.02, -0.95, -2.73], "Si157": [2.46, -0.91, -2.35], "O250": [0.17, -1.94, 3.06], "O197": [-3.49, -0.87, 0.5], "Si167": [-1.92, 2.25, 2.35], "O192": [-3.05, 1.17, 2.0], "O194": [1.61, 0.14, 3.49], "O245": [-2.32, -1.18, 2.88], "Si130": [1.69, -1.47, 3.3], "Si176": [0.79, 1.52, 3.72]}}], "hydrogen's_vibrations_in_r²SCAN": {"charge": "0", "stretches_with_only_that_bond's_atoms_moving_per_cm": [{"bond": "Si140–H141", "length_angstrom": 1.465, "with_H": {"harmonic": 2322, "anharmonic_fundamental": 2260}, "with_D": {"harmonic": 1671, "anharmonic_fundamental": 1639}}], "harmonic_modes_of_its_H_with_all_other_atoms_held_per_cm": [821, 835, 2286], "their_zero_point_energy_eV": {"H": 0.244, "D": 0.173}}, "run_times": ["r²SCAN relaxation in our DFT code, 37 runs (256 to 258 atoms): 52 to 539 s each on 16 vCPUs (AMD EPYC, AMD EPYC 9755, Intel Xeon).", "search of the defect's forms with the learned potential PET-MAD, 4 runs (256 to 258 atoms): 301 to 403 s each on 16 vCPUs (AMD EPYC, Intel Xeon).", "r²SCAN single point with a search for lower states in our DFT code, 8 runs (256 to 258 atoms): 102 to 580 s each on 16 vCPUs (AMD EPYC, Intel Xeon).", "r²SCAN rough single points on the proposed forms in our DFT code, 9 runs (256 to 258 atoms): 24 to 233 s each on 16 vCPUs (AMD EPYC, Intel Xeon).", "HSE06 relaxation in our DFT code, 2 runs (257 atoms): 14 to 22 s each on one H200.", "HSE06 single point with a search for lower states in our DFT code, 5 runs (256 to 257 atoms): 33 to 44 s each on one H200.", "HSE06 relaxation in our DFT code, 7 runs (256 to 258 atoms): 235 to 689 s each on 16 vCPUs (AMD EPYC, Intel Xeon).", "HISS single point with a search for lower states in our DFT code, 5 runs (256 to 257 atoms): 45 to 61 s each on one H200.", "TASK single point with a search for lower states in our DFT code, 4 runs (256 to 257 atoms): 120 to 188 s each on 16 vCPUs (AMD EPYC).", "relaxations with a learned potential, and not DFT, 7 runs (257 to 258 atoms): 6 to 11 s each on one shared H100.", "r²SCAN displacements of hydrogen in our DFT code (257 atoms): 300 s on 16 vCPUs (AMD EPYC).", "HSE06 single point with a search for lower states in our DFT code, 3 runs (258 atoms): 560 to 1,209 s each on 32 vCPUs (AMD EPYC, Intel Xeon)."]}